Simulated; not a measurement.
{"formula": "La8CoRh3", "space_group": "R-3m", "property": "electric field gradients and quadrupole couplings", "method": {"name": "r²SCAN", "program": "dft", "known_error": "In our tests on 74 crystals, none a known magnet or with a U, 83 quadrupole couplings lay typically 10% from the measured ones, but small ones can be far off, and in four salts with nearly degenerate d orbitals Fe's Mössbauer splittings were mostly 1.6 to 3 times too large."}, "notes": ["The gradients are for atoms at rest. Vzz is the tensor's principal value of largest size. A coupling is the size of eQVzz/h, for the isotope's tabulated quadrupole moment Q (Stone, IAEA, INDC(NDS)-0833, 2021). A site's number counts its element's sites in the structure's order.", "The gradients are those of the magnetic state, whose order, uneven filling of the orbitals or slight distortion can give a site a gradient or an asymmetry that the structure's symmetry forbids. Where it makes a site's atoms differ, the largest is given. An NQR line leaves out the hyperfine field of that order, which would split it.", "The remaining notes are on the crystal's structure and ground state.", "r²SCAN puts the magnetic metals Cr, Fe and Co too low in energy beside many of their compounds, so one that has been made can seem unstable, most of all where that element is among its competing phases."], "caution": "Some of these results are doubtful; see the notes after them.", "values": {"sites": {"La1": {"Vzz_1e21_V_per_m2": 6.94, "asymmetry": 0.0, "isotope": "139La", "quadrupole_coupling_size_MHz": 34.6, "highest_NQR_line_MHz": 7.41}, "La2": {"Vzz_1e21_V_per_m2": 6.85, "asymmetry": 0.12, "isotope": "139La", "quadrupole_coupling_size_MHz": 34.1, "highest_NQR_line_MHz": 7.3}, "Co": {"Vzz_1e21_V_per_m2": -0.63, "asymmetry": 0.0, "Vzz_axis": "along c", "isotope": "59Co", "quadrupole_coupling_size_MHz": 6.36, "highest_NQR_line_MHz": 1.36}, "Rh": {"Vzz_1e21_V_per_m2": -4.45, "asymmetry": 0.32}}}, "structure": {"cell": {"a": 8.455, "c": 18.366}, "sites": [["La", "6c", 0, 0, 0.2533], ["La", "18h", 0.1618, 0.8382, 0.0801], ["Co", "3a", 0, 0, 0], ["Rh", "9e", 0.5, 0, 0]], "relaxed_in": "r²SCAN", "starting_structure": "a calculated one from the Alexandria database"}, "ground_state": {"method": "r²SCAN", "program": "dft", "energy_above_hull_meV_per_atom": 47, "magnetic_order": "ferromagnetic", "kind_of_order_is_decided_in_this_method": false}, "notes_on_the_results": {"notes": ["At Co, a coarser mesh of k-points changes the gradient by 9%.", "At La1, La2 and Rh, a coarser mesh of k-points may change the gradient by up to a quarter, or by 0.04 × 10²¹ V/m² where it is small.", "The remaining notes are on the crystal's structure and ground state.", "The magnetic order is undecided, since the lowest states are too close to rank with confidence. DFT often gives a metal weak moments that the real one lacks, so this one's may not be real."]}, "run_times": {"this_property": ["r²SCAN single point with electric field gradients, 2 runs (12 atoms, spin-polarised): 2.0 min (8×8×8 k-mesh) and 12 min (7×7×7 k-mesh) on 16 vCPUs (AMD EPYC).", "r²SCAN single point (12 atoms, 7×7×7 k-mesh, spin-polarised): 12 min on 16 vCPUs (AMD EPYC).", "Together these used 6.9 vCPU-hours."]}}